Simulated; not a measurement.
{"formula": "WMoSe3S", "space_group": "P-6m2", "property": "refractive index and optical absorption", "method": {"name": "r²SCAN with spin–orbit coupling, by independent particles, with the shift that would give HSE06's gap without the coupling, and without excitons, local fields or phonons", "program": "dft", "known_error": "In our tests it missed 15 measured gaps of compounds of Tl, Pb or Bi by 0.4 eV on average, mostly too low, and eight refractive indices were 4% too high."}, "notes": ["Each transition is smeared by 0.1 eV, which limits how well an onset is placed.", "Local fields would lower the index and the absorption most for light polarised perpendicular to its layers. In our tests on four layered semiconductors, that index less the one within the layers was 0.2 to 0.6 too high, so a large birefringence may be half the real one, and a small one many times too small or of the wrong sign.", "The onsets share the error of HSE06's gap. In our tests on 150 semiconductors to which it gave 1 to 4 eV, HSE06 missed the measured gap by 0.3 eV on average, and was up to about 1 eV too narrow in ionic ones."], "caution": "Some of these results are doubtful; see the notes after them.", "values": {"refractive_index_at_long_wavelengths": 3.52, "electronic_permittivity": 12.4, "refractive_index_at_589_nm": 4.37, "refractive_index_at_589_nm_by_polarisation": {"across c": 4.81, "along c": 3.32}, "birefringence_at_long_wavelengths": 0.747, "birefringence_at_589_nm": 1.499, "abbe_number": null, "onset_of_direct_absorption_at_1_per_μm_eV": 1.64, "onset_above_band_gap_eV": 0.79, "onset_of_direct_absorption_at_10_per_μm_eV": 2.1, "direct_absorption_at_589_nm_per_μm": 10, "efficiency_of_an_ideal_solar_cell_0.5_μm_thick_by_direct_absorption_percent": 12.9}, "structure": {"cell": {"a": 3.267, "c": 25.942}, "sites": [["W", "1a", 0, 0, 0], ["W", "1b", 0, 0, 0.5], ["Mo", "2h", "1/3", "2/3", 0.2458], ["Se", "2g", 0, 0, 0.1814], ["Se", "2g", 0, 0, 0.3102], ["Se", "2h", "1/3", "2/3", 0.4353], ["S", "2h", "1/3", "2/3", 0.059]], "relaxed_in": "r²SCAN+rVV10", "starting_structure": "a calculated one from the Alexandria database"}, "ground_state": {"method": "r²SCAN+rVV10", "program": "dft", "energy_above_hull_meV_per_atom": 11, "magnetic_order": "none"}, "notes_on_the_results": {"notes": ["Every transition is moved up by 0.27 eV, which without the coupling would make the least direct gap 1.10 eV, as in HSE06. The coupling narrows r²SCAN's least direct gap by 0.25 eV, to 0.58 eV, which the shift makes 0.86 eV. The band gap is taken as 0.86 eV too, since the change in r²SCAN's would leave the one in HSE06 at 0.90 eV, above that direct gap.", "Direct absorption that is under 1 per μm, but can still matter in a thick piece, begins at the least direct gap of 0.86 eV.", "Some polarisation reaches 1 per μm at 1.61 eV, and at 2.32 eV all of them do, a spread of 0.71 eV. By axis, it is first reached at 1.61 eV across c and 2.32 eV along c.", "Up to 8 eV, the mean ε₂, smoothed, has peaks of 16 at 3.5 eV and 13 at 5.2 eV.", "Light of 589 nm lies above the direct gap, so the index there is the real part of a complex one, which we haven't tested and which can change fast with the wavelength. The mean index rises by 0.2966 from 656 to 486 nm, for an Abbe number of 11.3, which doesn't count, since the crystal absorbs at or near those wavelengths.", "Sunlight (AM1.5G) offers 52.2 mA/cm² above the band gap of 0.86 eV, of which a film 500 nm thick on a mirror, with no reflection at its front, absorbs 25.5. With only the radiative loss of a perfect absorber with that gap, a film's efficiency would be 12.9%.", "Without the coupling, by the same functional and shift, absorption would reach 1 per μm at 1.82 eV, which is 0.82 eV above its band gap of 1.00 eV; the spread between polarisations would be 0.69 eV; at 589 nm the absorption would be 11 per μm and the index 4.36; a film's efficiency would be 12.9%.", "The remaining notes are on the crystal's structure and ground state.", "The crystal's relaxation began in space group P3m1 with 12 atoms in the primitive cell, and ended within 0.03 Å of the higher symmetry of space group P-6m2.", "At its size, the gap in r²SCAN+rVV10 is typically 20 to 40% too narrow, by our tests, and can be under half the real one."]}, "run_times": {"this_property": ["r²SCAN single point, 2 runs (12 atoms): 10 s (49 k-points) and 26 s (288 k-points) on 4 vCPUs (AMD EPYC).", "r²SCAN single point with band energies (12 atoms, 200 k-points, bands at 79 k-points): 20 s on 16 vCPUs (AMD EPYC).", "r²SCAN single point with band energies (12 atoms, 200 k-points, bands at 25 k-points): 37 s on 4 vCPUs (AMD EPYC).", "HSE06 single point with band energies (12 atoms, 128 k-points, bands at 3 k-points): 1.9 min on 16 vCPUs (AMD EPYC).", "HSE06 single point (12 atoms, 128 k-points): 2.3 min on 16 vCPUs (AMD EPYC).", "r²SCAN+SOC single point with band energies (12 atoms, 128 k-points, with a search for the band edges over many further k-points): 36 s on 16 vCPUs (AMD EPYC).", "r²SCAN+SOC single point with independent-particle optics (12 atoms, 200 k-points, 12,800-point k-mesh for the optics, 134 empty bands): 88 min on 32 vCPUs (Intel Xeon).", "r²SCAN single point with independent-particle optics (12 atoms, 200 k-points, 12,800-point k-mesh for the optics, 67 empty bands): 9.3 min on 16 vCPUs (AMD EPYC).", "r²SCAN single point with independent-particle optics (12 atoms, 242 k-points, 67 empty bands): 22 min on 4 vCPUs (AMD EPYC).", "Together these used 53 vCPU-hours."]}}